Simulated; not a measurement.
{"material": "HfO2 with Fe on 18.8% of the cation sites and compensating vacancies on 4.69% of the O sites, stress-free", "series": ["HfO2 with 6 X on cation sites and 3 anion vacancies, in a cell of 32 formula units, stress-free: the element X changes", "Fluorite oxides with 6 Fe on cation sites and 3 anion vacancies, in a cell of 32 formula units, stress-free: the host changes", "HfO2 with 2n Fe on cation sites and n anion vacancies, in a cell of 32 formula units, stress-free: the number n changes"], "method": "Plane-wave PAW DFT in our DFT code, with static nuclei, in a neutral periodic cell of 32 formula units, Hf26Fe6O61. Structures were searched with the learned potential PET-MAD, which also proposed the steps, and relaxed on r²SCAN+rVV10's forces at the k-point (¼, ¼, ¼). Values in r²SCAN, PBEsol and LDA are each relaxed again in that functional, on its own lattice, and HSE06's are single points on the r²SCAN+rVV10 structures. Energies, gaps and charges are taken on four k-points that include Γ, after a search for lower electronic states, which also tries spin in the main method, and in the others if the gap is narrow. A gap is between the last filled and the first empty level there, a defect's included. The smooth cutoff is centred at 570 eV, or 510 eV in HSE06. The cell's edges are free and its angles held. The polar phase's long axis is a, its polar and spacer layers alternate along b, and its polar axis is c. Space groups are those of the pure oxides. The starting state was tested for a plateau by relaxing its atoms further, towards 0.001 eV/Å, and then its cell if they moved, and any fall of over 0.5 meV per formula unit was kept. The reversed states and any minimum on a route weren't tested so. The cations are in one fixed quasi-random arrangement. The moments of Fe start high and parallel, and there is no Hubbard U. The search for lower states seldom changes that order, though opposed moments can lie lower, and by unlike amounts in different structures. Coordinations are Hoppe's effective ones, with their weighted bond lengths. The dopants' and vacancies' sites aren't searched again in the reversed state, so it can differ in energy. Uniform reversal is a climbing elastic band on which the rows of anions along c are held in step, as is the ions' net shift along a and b. The atoms are otherwise free. A barrier is its top over the starting state. That top wasn't tested for a second unstable direction, so a lower way may lie beside it. The polarisation is half the charge that a reversal moves along c, by Berry phases. Those phases, and the images' and the reversed state's energies, are at (¼, ¼, ¼). The steepest slope is the field along c at which the band's own path would run downhill throughout. Nothing is relaxed in a field, so it only estimates the intrinsic coercive field. Real films switch by nuclei and moving walls, at lower fields.", "known_errors": ["The checks against measurements give mean differences, for r²SCAN+rVV10 unless another method is named. Our marks were set beforehand. A value's is in brackets, and changes between compositions or stresses have to be within 50% of their size, with 80% going the right way.", "The polarisation by the tetragonal route, against spontaneous ones inferred from Y-doped HfO2 films: 12% off on 3 values (mark 20%). This met our marks.", "That polarisation, against √3 times the remanent one of (111) HfO2 films with Ce, Y or Zr: 2.1 times as large on 5 values (mark 20%); the changes are 46% off; 2 of 2 go the right way. This missed our marks. A remanent value counts only the part of a film that is polar and switches.", "The steepest slope of a uniform reversal's energy against its polarisation, on the route where it's least, against the coercive fields along c of (111) HfO2 films with Ce, Y or Zr: 7.7 times as large on 5 values (mark 50%). This missed our marks. Films switch by nuclei and moving walls.", "Barriers have no measured values. Other dopants weren't checked, nor the effects of vacancies or strain.", "VASP's r²SCAN+rVV10 differs by 4% on 22 barriers (of 74 meV per formula unit on average).", "In undoped crystals, on 24 barriers (of 106 meV per formula unit on average), the differences from the RPA are 5% for r²SCAN+rVV10, 7% for r²SCAN, 5% for PBEsol, 9% for LDA and 12% for HSE06.", "The free path is searched twice, the second time harder, and the lower sound one is kept. ", "Our DFT code warns that the Berry phases' mesh is coarse, but 2×2×4 k-points changed 15 polarisations by 0.3% at most.", "Another quasi-random arrangement of the dopants changed 48 uniform barriers by 11% on average, and 37 meV per formula unit at most."], "doubts": ["Some of these results are doubtful; see the notes after them."], "starting_state": {"r²SCAN+rVV10": {"a_b_c_A": [5.183, 5.0, 5.029], "volume_per_cation_site_A3": 32.58, "by_element": {"Fe": {"coordination": 5.3, "bond_A": 2.021, "bader_charge_e": 1.86}, "Hf": {"coordination": 6.5, "bond_A": 2.118, "bader_charge_e": 2.72}, "O": {"coordination": 3.3, "bond_A": 2.102, "bader_charge_e": -1.34}}, "mean_anion_shifts_from_fluorite_A": {"tetragonal_along_a": 0.327, "polar_along_c": 0.227, "antipolar_along_c": 0.253}, "moment_muB": 30.0}, "gap_eV": {"r²SCAN+rVV10": 1.55, "HSE06": 3.35}}, "uniform_reversal": {"by the tetragonal structure": {"motion": "The threefold oxygens go back through their fluorite sites, and the same layers end polar.", "no_band_to_a_reversed_state": "In r²SCAN+rVV10 the reversed state relaxed to a structure nearer to the tetragonal phase. It ended 0.35 Å rms from the pure tetragonal phase, with 0 atoms over 0.7 Å from its sites, and 20% of the way to the polar phase.", "r²SCAN+rVV10": {"tetragonal_minimum": "a distorted one, in which only 31% of the Hf and Zr that could have eight bonds keep them", "anions'_mean_travel_against_the_cations_A": 0.276, "effective_charge_of_an_anion_over_that_travel_e": -1.92, "images": {"charge_switched_uC_per_cm2": [0.0, 5.2, 11.5, 19.4, 29.7, 39.1, 44.1, 47.4, 49.7], "energy_meV_per_formula_unit": [0.0, 7.7, 23.1, 30.6, 22.9, 13.7, 10.7, 0.6, -6.5], "largest_force_left_eV_per_A": 0.07}}, "top": {"r²SCAN+rVV10": {"a_b_c_A": [5.17, 5.025, 5.032], "volume_per_cation_site_A3": 32.68, "by_element": {"Fe": {"coordination": 4.9, "bond_A": 1.996, "bader_charge_e": 1.86}, "Hf": {"coordination": 6.3, "bond_A": 2.115, "bader_charge_e": 2.72}, "O": {"coordination": 3.2, "bond_A": 2.096, "bader_charge_e": -1.34}}, "mean_anion_shifts_from_fluorite_A": {"tetragonal_along_a": 0.303, "polar_along_c": 0.118, "antipolar_along_c": 0.136}, "moment_muB": 30.0}, "gap_eV": {"r²SCAN+rVV10": 1.54, "HSE06": 3.35}}}, "with the layers changing roles": {"motion": "The spacer layers turn polar as the polar ones turn into spacers. Halfway is the Pbcn structure, or the tetragonal one where the antipolar shift vanishes.", "barrier_meV_per_formula_unit": {"r²SCAN+rVV10": 27.3, "r²SCAN": 25.2, "PBEsol": 23.4, "LDA": 22.6, "HSE06": 23.1}, "polarisation_uC_per_cm2": {"r²SCAN+rVV10": 40.5, "r²SCAN": 38.0, "PBEsol": 40.5, "LDA": 43.4}, "steepest_slope_as_a_field_there_and_back_MV_per_cm": {"r²SCAN+rVV10": [7.9, 5.5], "r²SCAN": [7.9, 5.7], "PBEsol": [9.3, 5.7], "LDA": [8.9, 5.9]}, "reversed_state's_energy_meV_per_formula_unit": {"r²SCAN+rVV10": 12.8, "r²SCAN": 12.6, "PBEsol": 12.1, "LDA": 11.4}, "antipolar_shift_near_halfway_A": {"r²SCAN+rVV10": 0.06, "r²SCAN": 0.08, "PBEsol": 0.06, "LDA": 0.05}, "r²SCAN+rVV10": {"anions'_mean_travel_against_the_cations_A": 0.444, "effective_charge_of_an_anion_over_that_travel_e": -1.94, "images": {"charge_switched_uC_per_cm2": [0.0, 4.6, 10.1, 18.1, 22.6, 32.9, 37.6, 42.7, 42.8, 48.5, 59.3, 64.4, 69.9, 75.6, 81.0], "energy_meV_per_formula_unit": [0.0, 4.3, 13.1, 22.1, 24.2, 26.3, 25.4, 22.8, 22.3, 23.3, 27.2, 26.4, 22.8, 16.7, 12.8], "largest_force_left_eV_per_A": 0.08}}, "top": {"r²SCAN+rVV10": {"a_b_c_A": [5.177, 5.023, 5.023], "volume_per_cation_site_A3": 32.65, "by_element": {"Fe": {"coordination": 4.7, "bond_A": 1.985, "bader_charge_e": 1.85}, "Hf": {"coordination": 6.4, "bond_A": 2.118, "bader_charge_e": 2.73}, "O": {"coordination": 3.2, "bond_A": 2.096, "bader_charge_e": -1.34}}, "mean_anion_shifts_from_fluorite_A": {"tetragonal_along_a": 0.294, "polar_along_c": -0.093, "antipolar_along_c": 0.117}, "moment_muB": 30.0}, "gap_eV": {"r²SCAN+rVV10": 1.52, "HSE06": 3.4}}}, "across the cation planes": {"motion": "The threefold oxygens go on through a plane of cations, by the Pbcm structure. That moves charge the opposite way to the other two routes.", "barrier_meV_per_formula_unit": {"r²SCAN+rVV10": 165.7, "r²SCAN": 177.3, "PBEsol": 159.1, "LDA": 153.0, "HSE06": 191.1}, "polarisation_uC_per_cm2": {"r²SCAN+rVV10": 74.5, "r²SCAN": 75.9, "PBEsol": 74.5}, "no_polarisation": {"LDA": "The gap falls under 0.15 eV on this route."}, "steepest_slope_as_a_field_there_and_back_MV_per_cm": {"r²SCAN+rVV10": [19.4, 22.3], "r²SCAN": [20.5, 22.8], "PBEsol": [19.0, 22.6]}, "reversed_state's_energy_meV_per_formula_unit": {"r²SCAN+rVV10": 11.9, "r²SCAN": 12.0, "PBEsol": 11.3, "LDA": 10.6}, "r²SCAN+rVV10": {"anions'_mean_travel_against_the_cations_A": 0.785, "effective_charge_of_an_anion_over_that_travel_e": -2.03, "images": {"charge_switched_uC_per_cm2": [0.0, 9.4, 23.6, 41.1, 61.2, 83.9, 101.3, 116.9, 130.5, 141.2, 149.1], "energy_meV_per_formula_unit": [0.0, 11.0, 54.8, 120.7, 158.1, 165.7, 153.7, 123.8, 69.6, 26.5, 11.9], "largest_force_left_eV_per_A": 0.05}}, "top": {"r²SCAN+rVV10": {"a_b_c_A": [5.175, 4.944, 4.99], "volume_per_cation_site_A3": 31.92, "by_element": {"Fe": {"coordination": 5.2, "bond_A": 2.005, "bader_charge_e": 1.84}, "Hf": {"coordination": 6.3, "bond_A": 2.118, "bader_charge_e": 2.71}, "O": {"coordination": 3.2, "bond_A": 2.089, "bader_charge_e": -1.33}}, "mean_anion_shifts_from_fluorite_A": {"tetragonal_along_a": 0.356, "polar_along_c": 0.664, "antipolar_along_c": 0.657}, "moment_muB": 30.0}, "gap_eV": {"r²SCAN+rVV10": 1.41, "HSE06": 3.21}}}}, "easiest_uniform_route": {"r²SCAN+rVV10": "with the layers changing roles", "r²SCAN": "with the layers changing roles", "PBEsol": "with the layers changing roles", "LDA": "with the layers changing roles", "HSE06": "with the layers changing roles"}, "lowest_free_path_found": {"no_result": "The potential's path had no summit for DFT to refine."}, "changes": {"from": "HfO2, stress-free", "the barrier to uniform reversal with the layers changing roles, in meV per formula unit": "Not compared, as the two cases' bands pass by different structures halfway.", "the barrier to uniform reversal across the cation planes, in meV per formula unit": {"r²SCAN+rVV10": -2.0, "r²SCAN": -4.7, "PBEsol": -11.4, "LDA": -13.2, "HSE06": -9.0, "methods_agree_on_the_sign": "too close to tell"}, "the polarisation that reverses across the cation planes, in μC/cm²": {"r²SCAN+rVV10": 6.3, "r²SCAN": 6.6, "PBEsol": 6.8, "methods_agree_on_the_sign": "yes among these, but there is no value in LDA"}}, "r²SCAN+rVV10_structure_at_the_top_with_the_layers_changing_roles": {"cell_A": [[10.353, 0.0, 0.0], [0.0, 10.046, 0.0], [0.0, 0.0, 10.045]], "fractional_positions": {"Fe": "0.9970 0.9759 0.0433; 0.2413 0.5078 0.2590; 0.4980 0.2351 0.2809; 0.5448 0.5159 0.5300; 0.4821 0.7452 0.7569; 0.7434 0.5015 0.2742", "Hf": "0.0098 0.9904 0.5321; 0.9911 0.2472 0.2654; 0.9788 0.2628 0.7535; 0.0067 0.4981 0.0229; 0.0135 0.5128 0.5024; 0.9892 0.7565 0.2690; 0.9930 0.7604 0.7800; 0.2521 0.0143 0.2761; 0.2597 0.9840 0.7654; 0.2656 0.2648 0.0406; 0.2296 0.2480 0.5294; 0.2348 0.4856 0.7704; 0.2606 0.7663 0.0232; 0.2639 0.7385 0.5029; 0.5017 0.0023 0.0175; 0.5145 0.9813 0.5319; 0.4784 0.2495 0.7619; 0.4878 0.5222 0.0019; 0.5031 0.7485 0.2770; 0.7353 0.0026 0.2684; 0.7413 0.9978 0.7742; 0.7664 0.2458 0.0137; 0.7512 0.2560 0.5120; 0.7368 0.4935 0.7863; 0.7506 0.7522 0.0237; 0.7674 0.7481 0.5227", "O": "0.1532 0.1249 0.1396; 0.0911 0.1344 0.4054; 0.1348 0.1231 0.6762; 0.1031 0.3703 0.1443; 0.1706 0.3909 0.3957; 0.0907 0.3739 0.6335; 0.1356 0.3395 0.8887; 0.1671 0.6089 0.1108; 0.1057 0.6388 0.3757; 0.1770 0.6025 0.6162; 0.0823 0.6008 0.8635; 0.1074 0.8673 0.1517; 0.1557 0.8919 0.4053; 0.1129 0.8647 0.6511; 0.1410 0.8870 0.9005; 0.4116 0.1519 0.1350; 0.3408 0.1716 0.3792; 0.3907 0.1130 0.6378; 0.3280 0.1258 0.8963; 0.3731 0.4051 0.1578; 0.3406 0.3637 0.6456; 0.3858 0.3762 0.8964; 0.4219 0.6754 0.1068; 0.3485 0.6325 0.3511; 0.4253 0.6315 0.6067; 0.3358 0.6246 0.8774; 0.3491 0.9084 0.1388; 0.4014 0.8843 0.3916; 0.3599 0.8654 0.6403; 0.3993 0.8738 0.8901; 0.6526 0.1300 0.1281; 0.5823 0.1018 0.3775; 0.6525 0.1088 0.6227; 0.5910 0.1251 0.8727; 0.6298 0.3607 0.3633; 0.5954 0.3634 0.6445; 0.6358 0.3805 0.9287; 0.6546 0.5932 0.1253; 0.6078 0.6175 0.3826; 0.6856 0.5973 0.6211; 0.5866 0.6255 0.8621; 0.6004 0.8747 0.1494; 0.6522 0.8675 0.4009; 0.6120 0.8539 0.6559; 0.6520 0.8889 0.9126; 0.9079 0.1249 0.1236; 0.8338 0.1406 0.3672; 0.8975 0.1397 0.6138; 0.8559 0.1374 0.8698; 0.8421 0.3771 0.1480; 0.9038 0.3739 0.3998; 0.8422 0.3791 0.6490; 0.8878 0.3880 0.8928; 0.9124 0.6411 0.1206; 0.8532 0.6248 0.3770; 0.9284 0.6497 0.6209; 0.8332 0.6450 0.8717; 0.8478 0.8756 0.1555; 0.9008 0.8803 0.4031; 0.8601 0.8854 0.6539; 0.8963 0.8834 0.9103"}}, "notes_on_the_results": {"doubts": ["In the top of the route with the layers changing roles our DFT code warned of lower_energy_magnetic_state.", "In images of the route across the cation planes, our DFT code warned of lower_energy_magnetic_state."]}, "run_times": ["tighter r²SCAN+rVV10 relaxations of the phases in our DFT code, 15 runs (93 atoms): 150 to 921 s each on 8 vCPUs (AMD EPYC, Intel Xeon).", "one route's r²SCAN+rVV10 relaxations and elastic bands in our DFT code, with starts and steps from PET-MAD, 3 runs (93 atoms): 3,860 to 8,402 s each on 8 vCPUs (AMD EPYC).", "a search for paths with PET-MAD, and its r²SCAN+rVV10 saddles in our DFT code, 2 runs: 877 to 1,941 s each on 16 vCPUs (AMD EPYC).", "r²SCAN+rVV10 single points in our DFT code, with a search for lower electronic states and Bader charges (93 atoms): 1,858 s on 16 vCPUs (AMD EPYC).", "the phases, bands and saddle relaxed again in r²SCAN, in our DFT code, with steps from PET-MAD (93 atoms): 6,607 s on 8 vCPUs (AMD EPYC).", "tighter r²SCAN relaxations of the phases in our DFT code (93 atoms): 1,327 s on 8 vCPUs (Intel Xeon).", "r²SCAN single points in our DFT code, with a search for lower electronic states (93 atoms): 1,099 s on 16 vCPUs (AMD EPYC).", "the phases, bands and saddle relaxed again in PBEsol, in our DFT code, with steps from PET-MAD (93 atoms): 3,489 s on 8 vCPUs (AMD EPYC).", "tighter PBEsol relaxations of the phases in our DFT code (93 atoms): 502 s on 8 vCPUs (Intel Xeon).", "PBEsol single points in our DFT code, with a search for lower electronic states (93 atoms): 670 s on 16 vCPUs (AMD EPYC).", "the phases, bands and saddle relaxed again in LDA, in our DFT code, with steps from PET-MAD (93 atoms): 3,718 s on 8 vCPUs (AMD EPYC).", "tighter LDA relaxations of the phases in our DFT code (93 atoms): 1,156 s on 8 vCPUs (Intel Xeon).", "LDA single points in our DFT code, with a search for lower electronic states (93 atoms): 525 s on 16 vCPUs (AMD EPYC).", "HSE06 single points in our DFT code, with a search for lower electronic states (93 atoms): 177 s on one H200.", "r²SCAN+rVV10 single points in our DFT code, with a search for lower electronic states and Berry phases (93 atoms): 5,229 s on 16 vCPUs (AMD EPYC).", "r²SCAN single points in our DFT code, with a search for lower electronic states and Berry phases (93 atoms): 2,199 s on 16 vCPUs (AMD EPYC).", "PBEsol single points in our DFT code, with a search for lower electronic states and Berry phases (93 atoms): 1,447 s on 16 vCPUs (AMD EPYC).", "LDA single points in our DFT code, with a search for lower electronic states and Berry phases (93 atoms): 1,372 s on 16 vCPUs (AMD EPYC).", "r²SCAN+rVV10 single points in our DFT code, with a search for lower electronic states, 2 runs (93 atoms): 553 to 583 s each on 16 vCPUs (AMD EPYC)."]}